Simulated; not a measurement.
{"formula": "AlCrW2O8", "space_group": "P2/c", "property": "dielectric response", "method": {"name": "r²SCAN+U (U = 1 eV on Cr and 3 eV on W) finite displacements for the vibrations and the Born charges, by forces and Berry phases, and HSE06 perturbation theory for the electronic permittivity, at 0 K, in its magnetic order and averaged over that order's domains", "program": "dft", "known_error": "In our tests of this method on magnetic insulators in which HSE06 gave a value, most of them with a U, the electronic permittivity was typically 5% from the measured one (12 crystals, whose mean errors reached 10%), and the static one typically 7% (15, many measured at room temperature, whose mean errors reached 21%), but no tested crystal had a moment on a 4d or 5d metal."}, "notes": ["Perturbation theory here doesn't take r²SCAN with spin, so the electronic permittivity is HSE06's, on the same structure.", "The indices and the reflectance, at normal incidence, hold well below the gap and above the vibrations, and the polarisability is by Clausius and Mossotti's relation. A single permittivity is a mean over directions, and the single index and the reflectance follow from the mean electronic permittivity. The principal indices are listed lowest first, and the birefringence is their spread.", "Tensors have x along a and y in the plane of a and b, and a Born tensor is that of the atom at its site's listed position, with a row for each direction of the field. An element's sites are numbered in the structure's order.", "The listed frequencies are harmonic, at Γ and transverse, with each degenerate set given once. Stability away from Γ wasn't calculated.", "The values leave out spin–orbit coupling.", "The remaining notes are on the crystal's structure and ground state.", "The gap in r²SCAN+U may be too narrow, but a U on Mo or W can also open a gap in a crystal that is really a metal.", "The magnetic orders were compared without spin–orbit coupling, which is strong on W, and can change which is lowest.", "r²SCAN+U can choose the wrong magnetic order, or give one to a crystal that really has none."], "caution": "Some of these results are doubtful; see the notes after them.", "values": {"static_permittivity": 17.7, "electronic_permittivity": 6.02, "ionic_permittivity": 11.7, "refractive_index": 2.45, "principal_refractive_indices": [2.317, 2.513, 2.526], "birefringence": 0.209, "reflectance_below_the_gap": 0.177, "electronic_polarisability_Å3_per_formula_unit": 18.4, "static_permittivity_tensor": [[19.1, 0, -3.1], [0, 17.7, 0], [-3.1, 0, 16.2]], "electronic_permittivity_tensor": [[6.22, 0, -0.36], [0, 6.31, 0], [-0.36, 0, 5.53]], "born_charges_e": [{"site": "Al", "mean": 3.79, "tensor": [[3.7, 0, -0.04], [0, 3.71, 0], [0.39, 0, 3.95]]}, {"site": "Cr", "mean": 3.77, "tensor": [[3.09, 0, -0.15], [0, 3.98, 0], [0.12, 0, 4.23]]}, {"site": "W", "mean": 6.02, "tensor": [[6.59, -0.79, -0.8], [-0.18, 6.13, 0.58], [-1.0, 0.78, 5.33]]}, {"site": "O1", "mean": -2.71, "tensor": [[-3.04, -0.96, -0.41], [-0.41, -2.84, 1.25], [-0.59, 1.23, -2.24]]}, {"site": "O2", "mean": -2.3, "tensor": [[-1.91, -0.2, 0.62], [-0.44, -2.7, 1.28], [0.53, 1.24, -2.3]]}, {"site": "O3", "mean": -2.52, "tensor": [[-2.26, 0.6, 1.2], [0.56, -2.44, -1.34], [1.17, -1.41, -2.87]]}, {"site": "O4", "mean": -2.26, "tensor": [[-2.77, 0.36, -0.51], [0.28, -1.99, -0.44], [-0.37, -0.48, -2.01]]}], "infrared_active_frequencies_cm-1": [111, 128, 169, 218, 248, 262, 278, 295, 295, 304, 330, 352, 367, 378, 383, 406, 424, 427, 451, 471, 503, 512, 517, 537, 547, 556, 593, 603, 662, 685, 757, 791, 832], "permittivity_that_each_adds": [0.04, 0.1, 0.04, 1.18, 0.29, 0.13, 0.12, 1.06, 0.58, 0.18, 0.05, 0.6, 1.13, 0.44, 0.1, 0.83, 0.02, 0.83, 0.7, 0.56, 0.27, 0.09, 0.38, 0.23, 0.33, 0.13, 0.25, 0.79, 0.15, 0.0, 0.03, 0.0, 0.01], "other_optical_frequencies_cm-1": [115, 115, 146, 147, 186, 212, 219, 223, 241, 276, 293, 307, 328, 349, 361, 374, 389, 392, 420, 438, 467, 472, 500, 509, 524, 526, 535, 550, 602, 610, 616, 648, 678, 702, 810, 839], "highest_polar_longitudinal_frequency_cm-1": 841}, "structure": {"cell": {"a": 4.989, "b": 5.464, "c": 10.265, "beta": 118.2}, "sites": [["Al", "2e", 0, 0.15, 0.25], ["Cr", "2f", 0.5, 0.8594, 0.25], ["W", "4g", 0.2602, 0.338, 0.0032], ["O", "4g", 0.2025, 0.384, 0.6101], ["O", "4g", 0.2095, 0.1169, 0.138], ["O", "4g", 0.2688, 0.1227, 0.8643], ["O", "4g", 0.2951, 0.3716, 0.3778]], "relaxed_in": "r²SCAN+U (U = 1 eV on Cr and 3 eV on W)", "starting_structure": "a calculated one from the Materials Project"}, "ground_state": {"method": "r²SCAN+U", "program": "dft", "energy_above_hull_meV_per_atom": 48, "magnetic_order": "antiferromagnetic"}, "notes_on_the_results": {"notes": ["Of the 11.7 that the ions add to the mean permittivity, 1.18 comes from the vibration at 218 cm⁻¹ (kinetic energy 38% O, 29% W and 27% Cr), 1.13 from that at 367 cm⁻¹ (69% O and 21% Al) and 1.06 from that at 295 cm⁻¹ (65% O, 15% W and 13% Cr). The lowest vibration that adds 0.1 or more is at 128 cm⁻¹ (84% W and 14% O), and adds 0.10. The polar vibrations' mean frequency, weighted by what each adds and taken over inverse squares, is 335 cm⁻¹.", "The lowest optical vibration's kinetic energy is 91% W, and the highest one's 98% O.", "Where the gap without exact exchange is narrow or closed, as it is here, HSE06's electronic permittivity can be far off.", "The structure's symmetry forbids piezoelectricity.", "For comparison, the crystal was relaxed again and calculated wholly in PBEsol, with a U of 2.8 eV on Cr and 6.2 eV on W. Its volume there is 0.1% larger. Its gap on the k-mesh is then 1.75 eV. That gives a mean electronic permittivity of 5.74 and a static one of 16.8, with the lowest vibration at 109 cm⁻¹. That relaxation, and any run in PBEsol with phonons or Berry phases, count in this record's times, but not in its values.", "The remaining notes are on the crystal's structure and ground state.", "A U works against bonds between atoms of Mo or W, and favours moments in their place. In this crystal, atoms of Mo or W have moments, and their polyhedra share edges or faces. Not all such neighbours really bond. But if these do, their moments, their couplings and the gap may be false, and a form with shorter bonds may be more stable. An oxide may also seem much more stable than it is: of 36 with such moments, the U lowered the energy above the hull in 28, and by over 100 meV per atom in 11."]}, "run_times": {"this_property": ["r²SCAN+U finite-difference Γ-point phonons with their ground state (48 atoms, 60 k-points, spin-polarised): 4.5 h on 16 vCPUs (Intel Xeon).", "r²SCAN+U single point with Berry-phase polarisation, 145 runs (48 atoms, 100 k-points, spin-polarised): 92 s to 8.4 min each on 16 vCPUs, summing to 12 h.", "HSE06 single point (48 atoms, 20 k-points, spin-polarised): 53 min on 16 vCPUs (Intel Xeon).", "HSE06 DFPT permittivity and Born charges with their ground state (48 atoms, 20 k-points, further k-points of its own for the field's response, spin-polarised): 48 min on 32 vCPUs (Intel Xeon).", "PBEsol+U single point, 3 runs (48 atoms, spin-polarised): from 21 s (3×3×3 k-mesh) to 47 s (80 k-points) on 16 vCPUs, summing to 1.9 min.", "PBEsol+U search for the lowest filling of the orbitals (48 atoms, 6 k-points, spin-polarised, light settings): 4.6 min on 4 vCPUs (Intel Xeon).", "PBEsol+U relaxation (48 atoms, 3×3×3 k-mesh, spin-polarised, 7 steps): 43 s on 16 vCPUs (AMD EPYC).", "PBEsol+U single point with band energies, 2 runs (48 atoms, 80 k-points, spin-polarised): 87 s (bands at 30 k-points) and 4.6 min (bands at 88 k-points) on 16 vCPUs.", "PBEsol+U DFPT Γ-point phonons, permittivity and Born charges with their ground state (48 atoms, 36 k-points, further k-points of its own for the field's response, spin-polarised): 49 min on 16 vCPUs (Intel Xeon).", "Together these used 319 vCPU-hours."]}}